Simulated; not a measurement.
{"formula": "(NH4)2SnF6", "space_group": "P-3m1", "property": "electric field gradients and quadrupole couplings", "method": {"name": "r²SCAN+rVV10", "program": "dft", "known_error": "In our tests on 74 crystals, 83 quadrupole couplings of various elements lay typically 10% from the measured ones, and within 25% four times in five, though small ones can be far off."}, "notes": ["The gradients are for atoms at rest. Vzz is the tensor's principal value of largest size. A coupling is the size of eQVzz/h, for the isotope's tabulated quadrupole moment Q (Stone, IAEA, INDC(NDS)-0833, 2021). A site's number counts its element's sites in the structure's order.", "Spin–orbit coupling is left out, which can move the gradients at and beside Sn. In our tests it moved some heavy elements' by next to nothing, and Bi's in Bi₂Se₃ by over half.", "Our tests had no ²H, and no ¹⁴N in a molecule. Where water or a CH₃, NH₃ or NH₄ group turns, a measured coupling is an average, and can be far smaller.", "The remaining notes are on the crystal's structure and ground state.", "In a crystal of molecules, the gap in r²SCAN+rVV10 was typically 35 to 45% narrower than by G₀W₀ in our tests."], "structure": {"cell": {"a": 5.974, "c": 4.67}, "sites": [["N", "2d", "1/3", "2/3", 0.3037], ["H", "2d", "1/3", "2/3", 0.0847], ["H", "6i", 0.2409, 0.7591, 0.3816], ["Sn", "1a", 0, 0, 0], ["F", "6i", 0.1579, 0.8421, 0.7634]], "relaxed_in": "r²SCAN+rVV10", "starting_structure": "a calculated one from the Materials Project"}, "values": {"sites": {"N": {"Vzz_1e21_V_per_m2": 0.43, "asymmetry": 0.0, "Vzz_axis": "along c (towards a neighbouring H)", "isotope": "14N", "quadrupole_coupling_size_MHz": 0.21, "highest_NQR_line_MHz": 0.158}, "H1": {"Vzz_1e21_V_per_m2": 3.16, "asymmetry": 0.0, "isotope": "2H", "quadrupole_coupling_size_MHz": 0.218, "highest_NQR_line_MHz": 0.164}, "H2": {"Vzz_1e21_V_per_m2": 3.09, "asymmetry": 0.0, "isotope": "2H", "quadrupole_coupling_size_MHz": 0.213, "highest_NQR_line_MHz": 0.16}, "Sn": {"Vzz_1e21_V_per_m2": 1.81, "asymmetry": 0.0}, "F": {"Vzz_1e21_V_per_m2": 10.7, "asymmetry": 0.02}}}, "ground_state": {"method": "r²SCAN+rVV10", "program": "dft", "energy_above_hull_meV_per_atom": 0, "magnetic_order": "none"}, "notes_on_the_results": {"notes": ["By Löwdin's projections, N's p orbital along the axis of Vzz holds 1.40 electrons, and the two across it 1.41 each on average. These counts move charge from anions to cations, so they compare only between sites with like neighbours, and to about 0.03 electron. In our tests an imbalance of under 0.2 electron followed the gradient poorly."]}, "run_times": {"this_property": ["r²SCAN+rVV10 single point with electric field gradients (17 atoms, 384 k-points): 15 s on 4 vCPUs (Intel Xeon).", "r²SCAN+rVV10 single point (17 atoms, 384 k-points): 19 s on 4 vCPUs (Intel Xeon).", "Together these used 2.3 vCPU-minutes."]}}